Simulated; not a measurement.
{"formula": "CaGaIrO6", "space_group": "P-31c", "property": "relaxed structure and formation energy", "method": {"name": "r²SCAN", "program": "Our DFT code, and our DFT code for spin–orbit coupling, in r²SCAN's locally collinear form", "known_error": "On oxides and halides in our tests, it missed measured formation enthalpies by 0.07 eV per atom and volumes by 1% on average. Its competing phases and elements may have used any of our builds. Put on one zero, their energies agreed within 0.13 meV per atom in nine of ten, but about one magnetic run in fifty ended in another state."}, "notes": ["A learned potential took the relaxation's first steps, and DFT finished it. No distortion of lower symmetry was looked for, except any that an order of spins or orbitals brings, so the crystal may be unstable against one.", "The values with spin–orbit coupling rest on a further run, with no atom moved and the spins started along c. All the others leave it out. In our tests on six compounds, our DFT code and VASP differed by 0.01 eV per atom on average in the coupling's effect on the formation energy.", "The hull is built from a list of measured and predicted phases of these elements, in the same method. Most of those were relaxed by a learned potential and then loosely by DFT, which in a few left the potential's cell as it was.", "In our tests the cohesive energies of 22 transition metals missed by 0.4 eV per atom on average, and a compound carries its elements' errors in proportion.", "The states at the Fermi level are averaged over about 0.1 eV.", "The formation energy is relative to fcc Ca, α-Ga, fcc Ir and O₂ molecules.", "Our list of phases has no other structure of this formula, so none was compared.", "Without a U, r²SCAN can turn an insulating oxide or halide with moments into a metal.", "The magnetic orders were compared without spin–orbit coupling, which is strong on Ir, and can change which is lowest.", "r²SCAN can give a metal moments that are too large, or that the real one lacks, and can choose the wrong order."], "caution": "Some of these results are doubtful; see the notes after them.", "structure": {"cell": {"a": 5.109, "c": 9.971}, "sites": [["Ca", "2b", 0, 0, 0], ["Ga", "2c", "1/3", "2/3", 0.25], ["Ir", "2d", "2/3", "1/3", 0.25], ["O", "12i", 0.0109, 0.373, 0.6447]], "relaxed_in": "r²SCAN", "before_relaxation": {"source": "a calculated one from the Alexandria database", "space_group": "P-31c", "cell": {"a": 5.18, "c": 10.074}, "sites": [["Ca", "2b", 0, 0, 0], ["Ga", "2c", "1/3", "2/3", 0.25], ["Ir", "2d", "2/3", "1/3", 0.25], ["O", "12i", 0.0112, 0.3707, 0.6449]]}}, "values": {"formation_energy_eV_per_atom": -1.595, "energy_above_hull_meV_per_atom": 85, "cohesive_energy_eV_per_atom": 4.83, "band_gap_eV": 0.0, "states_at_fermi_level_per_eV_per_atom": 0.38, "unenhanced_sommerfeld_coefficient_mJ_per_K2_per_mol_of_atoms": 0.89, "density_g_per_cm3": 5.86, "volume_Å3_per_atom": 12.52, "magnetic_order": "antiferromagnetic", "kind_of_order_is_decided_in_this_method": true, "net_moment_μB_per_formula_unit": 0.0, "formation_energy_with_spin_orbit_eV_per_atom": -1.608, "band_gap_with_spin_orbit_eV": 0.0, "states_at_fermi_level_with_spin_orbit_per_eV_per_atom": 0.31, "dimensions_of_bonding": 3, "is_polar": false, "nearest_neighbours_Å": {"Ir–O": 1.9, "Ga–O": 1.97, "Ca–O": 2.37}, "neighbours": {"Ca": "6 O at 2.37 Å [CaO₆ octahedron, angles 87 to 93°]", "Ga": "6 O at 1.97 Å [GaO₆ octahedron, angles 79 to 94°]", "Ir": "6 O at 1.90 Å [IrO₆ octahedron, angles 82 to 93°]", "O": "1 Ir at 1.90 Å, 1 Ga at 1.97 Å (Ir–O–Ga 99°) and 1 Ca at 2.37 Å"}, "shortest_distances_of_other_pairs_Å": {"Ga–Ir": 2.95, "Ca–Ga": 3.86, "Ca–Ir": 3.86}, "lowest_mixture_of_other_formulas": [{"formula": "Ca2Ir2O7", "space_group": "Fd-3m", "share_of_atoms": 0.611, "formation_energy_eV_per_atom": -1.795, "structure_is_from": "Alexandria"}, {"formula": "Ga2O3", "space_group": "C2/m", "share_of_atoms": 0.278, "formation_energy_eV_per_atom": -2.087, "structure_is_from": "the Materials Project"}, {"formula": "O2", "space_group": "C2/m", "share_of_atoms": 0.111, "formation_energy_eV_per_atom": -0.028, "structure_is_from": "the Materials Project"}], "energy_above_that_mixture_meV_per_atom": 85}, "notes_on_the_results": {"notes": ["Through its 6 O, Ca shares corners with 6 Ga and 6 Ir. Through its 6 O, Ga shares edges with 3 Ir, and corners with 6 Ca. Through its 6 O, Ir shares edges with 3 Ga, and corners with 6 Ca.", "In its magnetic order, a distortion strains the crystal by up to 0.6% and shifts atoms by up to 0.03 Å, which is averaged out in the structure that is given.", "The spins' common axis was held where it started, and another may be lower in energy.", "With spin–orbit coupling, Ir's spin density can point many ways within each atom, and r²SCAN has no unique form for that. The run with it takes the locally collinear form, which follows the spin's direction at each point. The gap and Ir's spin can depend strongly on that choice, and on the code. The projected form, which is our DFT code's default and takes only the spin along one axis, tends to give narrower gaps, and the multicollinear form wider ones. None is known to be the most accurate. We haven't tested this form's energies or densities of states against another code."]}, "run_times": {"relaxation_and_ground_state": ["The learned potential PET-MAD, first guess at the structure, which DFT may not use (18 atoms): 13 s on 4 vCPUs (AMD EPYC).", "Our DFT code, r²SCAN single point, 5 runs (18 atoms): from 12 s (150 k-points, light settings) to 33 s (150 k-points, spin-polarised, light settings) on 4 vCPUs (AMD EPYC), summing to 90 s.", "Our DFT code, r²SCAN single point, 7 runs (spin-polarised): from 8 s (18 atoms, 108 k-points, light settings) to 28 s (36 atoms, 96 k-points, light settings) on 16 vCPUs (AMD EPYC), summing to 1.8 min.", "Our DFT code, r²SCAN relaxation (18 atoms, 256 k-points, spin-polarised, 6 steps): 23 s on 16 vCPUs (AMD EPYC).", "Our DFT code, r²SCAN single point, 3 runs (36 atoms, spin-polarised): from 26 s (96 k-points, light settings) to 48 s (224 k-points) on 16 vCPUs (AMD EPYC), summing to 1.7 min.", "Our DFT code, r²SCAN relaxation, 3 runs (spin-polarised): from 33 s (18 atoms, 192 k-points, 8 steps) to 42 s (36 atoms, 90 k-points, 6 steps) on 16 vCPUs (AMD EPYC), summing to 1.9 min.", "Our DFT code, r²SCAN single point with band energies (36 atoms, 224 k-points, bands at 168 k-points, spin-polarised): 2.1 min on 16 vCPUs (AMD EPYC).", "Our DFT code, r²SCAN single point (36 atoms, 54 k-points, with the density of states on a finer mesh, spin-polarised): 4.2 min on 16 vCPUs (Intel Xeon).", "Our DFT code, r²SCAN+SOC single point (36 atoms, 54 k-points, with the density of states on a finer mesh): 9.5 min on 16 vCPUs (Intel Xeon).", "Together these used 5.9 vCPU-hours."]}}